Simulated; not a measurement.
{"formula": "Ba5Ga5Sn", "space_group": "P-6m2", "property": "phonon-limited electrical resistivity", "method": {"name": "Harmonic phonons and their coupling to the electrons by linear response in PBEsol, with spin–orbit coupling, and then the Boltzmann equation, whose result our own script scales to the converged plasma energy", "program": "dft", "known_error": "In our tests on 16 heavy metals it gave 0.6 to 1.3 times the measured resistivities, and typically 0.85 times."}, "notes": ["The mesh of phonons stands for a supercell 12 Å wide. The electrons' smearing of 0.4 eV, with which the phonons were calculated, can hide a weak charge-density wave. For the sums over the Fermi surface, the phonons and their coupling were interpolated onto a much denser mesh.", "The resistivity that is given without an axis is the inverse of the conductivity's mean over directions, the mean free path is a mean too, and the plasma energy a root mean square.", "The mean free path isn't scaled to the converged plasma energy, and its convergence with the mesh for the Fermi surface wasn't checked. With an eighth of the points on the mesh for the Fermi surface, the resistivity comes out within 1%, and the wire's differs by under 1%. The full mesh's density of states is within 3% of the converged one. The phonons' own mesh wasn't refined.", "In our tests on 19 superconductors, which were without spin–orbit coupling, λ in PBEsol missed the value inferred from experiment by a factor of 1.4 on average.", "It's in PBEsol since we don't run r²SCAN's linear response with spin–orbit coupling."], "caution": "Some of these results are doubtful; see the notes after them.", "values": {"resistivity_300K_microohm_cm": 94, "resistivity_by_axis_300K_microohm_cm": {"a": 81, "c": 140}, "resistivity_rise_300K_percent_per_K": 0.34, "resistivity_77K_microohm_cm": 20, "resistivity_of_8nm_wire_along_best_of_three_axes_300K_microohm_cm": 110, "current_weighted_mean_free_path_300K_nm": 5.4, "drude_lifetime_300K_fs": 8.6, "electronic_thermal_conductivity_by_wiedemann_franz_300K_W_per_m_K": 7.8, "plasma_energy_eV": 2.5, "plasma_energy_by_axis_eV": {"a": 2.6, "c": 2.2}, "root_mean_square_fermi_speed_1e6_m_per_s": 0.47, "states_of_both_spins_at_fermi_level_per_eV_per_atom": 0.31, "electron_phonon_coupling_lambda": 0.49, "transport_electron_phonon_coupling": 0.45, "phonon_energy_below_which_half_of_the_transport_coupling_lies_meV": 8.3, "phonon_energy_below_which_half_of_the_resistivity_at_77K_lies_meV": 7.5}, "structure": {"cell": {"a": 6.06, "c": 10.848}, "sites": [["Ba", "1a", 0, 0, 0], ["Ba", "2h", "1/3", "2/3", 0.3316], ["Ba", "2i", "2/3", "1/3", 0.2055], ["Ga", "2g", 0, 0, 0.3352], ["Ga", "3k", 0.8133, 0.1867, 0.5], ["Sn", "1c", "1/3", "2/3", 0]], "relaxed_in": "r²SCAN", "starting_structure": "a calculated one from the Materials Project"}, "ground_state": {"method": "r²SCAN", "program": "dft", "energy_above_hull_meV_per_atom": 10, "magnetic_order": "none"}, "notes_on_the_results": {"notes": ["A separate calculation in r²SCAN, without spin–orbit coupling, found an imaginary harmonic phonon, of 1.4i meV. That instability is slight enough to be an error of the meshes or the functional, but it makes these values less sure.", "The values aren't for the structure given, but for the one to which it relaxes again in PBEsol without spin–orbit coupling, where its volume is 5.4% smaller and its atoms move by up to 0.12 Å.", "The density of states is averaged over much less than 0.1 eV, and a mean over that range differs from it.", "In μΩ cm, the resistivity is 1207 times the transport coupling, λ_tr, over the square of the plasma energy in eV, times 0.99 for how fully 300 K excites the phonons, and times 1.06 for the rest: the current favours the states that scatter least, and the bands change within kT of the Fermi level. The rise with temperature and the value at 77 K are by Ziman's formula, which at 77 K lay 10 to 80% above the full Boltzmann equation in our tests.", "The wire is a square one along a, the best of three directions at right angles, whose walls scatter every electron diffusely. Wires in other directions may differ: in our two tests on cubic metals, they gave up to 7% more in NiAl, and about twice as much in ReO₃."]}, "run_times": {"this_property": ["PBEsol single point, 2 runs (11 atoms): 10 s (48 k-points) and 24 s (405 k-points) on 4 vCPUs (AMD EPYC).", "PBEsol relaxation (11 atoms, 144 k-points, 6 steps): 29 s on 4 vCPUs (AMD EPYC).", "PBEsol+SOC DFPT electron–phonon coupling with its ground state, Boltzmann resistivity and Eliashberg equations (11 atoms, 6×6×6 k-mesh, 2×2×2 q-mesh, 14×14×14 fine k- and q-mesh): 61 min on 60 vCPUs (Intel Xeon).", "Together these used 61 vCPU-hours."]}}